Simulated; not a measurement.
{"formula": "PmZn3P3", "space_group": "P6_3/mmc", "property": "band gap", "method": {"name": "HSE06, without phonons or spin–orbit coupling", "program": "our DFT code", "known_error": "In our tests on six semiconductors with 4f electrons in the core, HSE06's gap was narrower than the measured one, mostly an edge of absorption, by 0.35 eV on average and by up to 0.6."}, "notes": ["Real 4f levels can lie within the gap, and absorb light below it.", "The remaining notes are on the crystal's structure and ground state.", "Pm is calculated as trivalent, with its 4f electrons held in the core, so their moment and levels are left out. Its PAW file is pslibrary's, regenerated with an added f projector that was set by agreement with VASP."], "values": {"band_gap_eV": 0.55, "gap_type": "indirect", "valence_top_at": "Γ", "conduction_bottom_at": "M", "least_direct_gap_eV": 1.74, "least_direct_gap_at": "Γ"}, "structure": {"cell": {"a": 4.01, "c": 19.971}, "sites": [["Pm", "2a", 0, 0, 0], ["Zn", "2c", "1/3", "2/3", 0.25], ["Zn", "4f", "1/3", "2/3", 0.6299], ["P", "2d", "1/3", "2/3", 0.75], ["P", "4f", "1/3", "2/3", 0.0877]], "relaxed_in": "r²SCAN", "starting_structure": "a guess, made by putting other elements into another crystal's structure, and relaxing or resizing it with learned potentials"}, "ground_state": {"method": "r²SCAN", "program": "our DFT code", "energy_above_hull_meV_per_atom": 0, "band_gap_eV": 0.22, "magnetic_order_without_4f_moments": "none"}, "run_times": {"this_property": ["Our DFT code, HSE06 single point with band energies (14 atoms, 98 k-points, bands at 2 k-points): 2.3 min on 16 vCPUs (Intel Xeon)."]}}